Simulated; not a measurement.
{"step": "Ru(PhEt)* → Ru* + PhEt*", "abbreviations": {"PhEt": "ethylbenzene, C8H10"}, "face": "Ru(10-11)", "about": "Part of a network of reactions for the thermal atomic layer deposition of Ru on itself. The slab was cut from the crystal at rev-vdW-DF2's lattice (a = 2.711, c = 4.276 Å), and is 6.5 Å thick, with its lowest 50% of atoms held. In rev-vdW-DF2 its surface energy is 10% above that of the lowest face that was tried, (0001). In rev-vdW-DF2's tests of this slab with Cl, CO and an adatom, a finer k-mesh than the energies' moved an energy of adsorption by up to 0.02 eV (1.0%), a wider cell (where the site was the same) by 0.008 eV (0.4%), and more held layers by 0.09 eV (4.8%), where the percentages are of those energies' mean size.", "method": "Plane-wave PAW DFT in our DFT code. rev-vdW-DF2 made the structures and vibrations, from starts that learned potentials proposed, and r²SCAN+rVV10, optB88-vdW and RPBE are single points on those structures. optB88-vdW is close kin to rev-vdW-DF2, so their agreement shows little, and RPBE has no dispersion, so it binds large fragments too weakly. A star marks what is adsorbed. Each fragment is alone in its cell on a clean face, where a film that grows is crowded and rough. Energies are electronic, with no zero-point energy unless they say so. The slab is Ru96, with its lowest 48 atoms held, in a cell of 1.59 nm² by 25 Å, with a dipole correction. Its k-mesh is 2×2 shifted for structures and 2×2 shifted for energies, which are extrapolated from a Gaussian smearing of 0.2 eV. Each energy had a search for lower electronic states. rev-vdW-DF2's also tested for a magnet, and the other methods have spin only where it found one. Wavenumbers are with the slab held still, so by the reduced mass the stretch of a bond to one of its atoms is too low, by up to about half where that atom is much the lighter. Reactants and products are each at their lowest found, and apart, from runs that aren't among those timed here. Atoms count as bonded within 1.22 times the sum of their covalent radii plus 0.1 Å, and hollows of different stacking aren't told apart.", "search": "The learned potential PET-MAD began 64 scans, and refined the lowest, which it also tried at 24 other places. Another learned potential climbed from 32 copies of the lowest tops. DFT tried 1 of the lowest paths, and a lower one may exist. Moves between sites and conformers are taken to be faster than the step. One calculator jumped between all these structures, which is the likely cause of any warning on its trajectory's energy.", "known_errors": ["Against 15 barriers of small molecules on Ru, Rh, Ir and NiAl, derived from measurements (three are those of functionals that match molecular beams, one of them RPBE), the mean absolute error was 0.41 eV (46% of the mean size) in rev-vdW-DF2, 0.50 (55%) in r²SCAN+rVV10, 0.35 (39%) in optB88-vdW and 0.16 (18%) in RPBE. On average rev-vdW-DF2 put the 7 from the gas 0.56 eV (77%) too low, the 5 splittings on the surface 0.29 eV (31%) too low and the 3 recombinations 0.28 eV (22%) too high. In rev-vdW-DF2, 29 differences between them of over 0.2 eV (0.87 on average) were 58% off, and 86% had the right sign. So rev-vdW-DF2 missed our pass mark (0.2 eV and 25%, with differences under 50% off and 85% right in sign). RPBE met it. Trends between faces are barely tested. No measured case had a halogen, a precursor or a large ligand, or was on Mo or a silicide.", "In all 26 whole reactions that were checked against tabulated enthalpies (of metal halides, carbonyls and RuO₄), all four methods put the way from the gaseous precursor to the film too far uphill, by a mean 1.6 to 1.9 eV a molecule (47% to 57% of the mean size). Their spread doesn't show this error, and how it's shared among the steps is unknown.", "A random 162 steps were searched again on PET-MAD alone, about three times as hard and from another seed. In rev-vdW-DF2 its top was over 0.1 eV lower (about 14% of a typical barrier) in 24, and that much higher in 11. Only 10 of the lower ones were converged saddles that lead to the products, and those were at most 0.5 eV lower.", "As a test of the program alone, VASP made r²SCAN+rVV10 single points on the same structures for 1099 steps of smaller fragments without spin. Its barriers differed from our DFT code's by a mean 0.004 eV (0.6% of their mean size), and by at most 0.03."], "outcome": "The top is a saddle that was converged on DFT's forces, with a negative curvature along its mode. DFT relaxations from its two sides gave the structures before and after it. Those could stop at 0.05 eV/Å, so either may be a shelf and no true minimum. It's the highest point of a path of several stages, not all of which DFT followed. The reactants are still whole on both sides of this saddle, so it only changes how they're bound. ", "top_above_the_reactants_eV": {"rev-vdW-DF2": 1.01, "r²SCAN+rVV10": 1.06, "optB88-vdW": 1.01, "RPBE": 1.29, "range": "0.28 eV, 26% of their mean size (0.05 eV without RPBE)"}, "reaction_energy_eV": {"rev-vdW-DF2": -0.41, "r²SCAN+rVV10": -0.48, "optB88-vdW": -0.22, "RPBE": 0.33, "range": "0.81 eV, 225% of their mean size (0.26 eV without RPBE)", "signs": "differ, but only by RPBE's"}, "rates": {"about": "By transition-state theory, at kT/h over the highest in free energy of the top and the two sides, with no tunnelling, diffusion or count of equivalent paths. Where two fragments meet, a constant is per site, and is to be multiplied by both coverages. The adsorbate's atoms vibrate harmonically on a rigid slab, with imaginary modes and those under 50 cm⁻¹ raised to that, which understates the entropy of what is loosely bound.", "°C": [200, 300, 400], "forward": {"rev-vdW-DF2_zero_point_change_to_the_top_eV": -0.09, "rev-vdW-DF2_prefactor_over_the_top_at_300_°C_per_s": "2.8e+12", "log10_rate_constant_per_s": {"rev-vdW-DF2": [2.6, 4.4, 5.6], "r²SCAN+rVV10": [2.0, 3.9, 5.2], "optB88-vdW": [2.6, 4.4, 5.6], "RPBE": [-0.4, 1.9, 3.5], "range": [3.0, 2.5, 2.1], "range_without_RPBE": [0.6, 0.5, 0.4]}}, "backward": {"rev-vdW-DF2_zero_point_change_to_the_top_eV": 0.03, "rev-vdW-DF2_prefactor_over_the_top_at_300_°C_per_s": "1.5e+13", "log10_rate_constant_per_s": {"rev-vdW-DF2": [-2.3, 0.4, 2.4], "r²SCAN+rVV10": [-3.6, -0.6, 1.4], "optB88-vdW": [-0.3, 2.1, 3.8], "RPBE": [2.6, 4.5, 5.8], "range": [6.2, 5.1, 4.4], "range_without_RPBE": [3.3, 2.7, 2.4]}}}, "in_rev-vdW-DF2": {"apart": {"Ru(PhEt)*": "Ru to 4 Ru", "Ru*": "Ru to 4 Ru", "PhEt*": "C to 1 Ru (×4); C to 2 Ru (×2)"}, "along_the_path": {"before": {"eV_against_the_top_on_the_structures_mesh": -0.42, "parting_Ru1–C14_Å": 2.17, "bonded": "Ru to 4 Ru; C to 1 Ru (×2)"}, "top": {"eV_against_the_top_on_the_structures_mesh": 0.0, "parting_Ru1–C14_Å": 2.13, "bonded": "Ru to 4 Ru; C to 1 Ru"}, "after": {"eV_against_the_top_on_the_structures_mesh": -0.38, "parting_Ru1–C14_Å": 2.16, "bonded": "Ru to 4 Ru; C to 1 Ru (×2); C to 2 Ru"}}, "at_the_top": {"bonds_to_the_slab_Å": {"Ru1–Ru(s)": [2.43, 2.47, 2.59, 2.64], "C10–Ru(s)": [2.24]}, "own_bonds_Å": {"C2–C6": 1.52, "C6–C9": 1.52, "C9–C10": 1.46, "Ru1–C12": 2.22, "C10–C12": 1.47, "Ru1–C14": 2.13, "C12–C14": 1.43, "Ru1–C16": 2.5, "C14–C16": 1.43, "C9–C18": 1.41, "C16–C18": 1.41}, "bader_charge_e": -0.08, "bader_charges_e": {"Ru1": 0.16, "C2": 0.01, "C6": 0.03, "C9": -0.08, "C10": -0.12, "C12": -0.1, "C14": -0.12, "C16": -0.07, "C18": -0.02}, "work_function_eV": {"clean": 5.2, "with_it": 4.39}, "d_band_centre_of_the_bonded_atoms_when_clean_eV": -1.38, "largest_move_of_a_slab_atom_Å": 0.17, "wavenumbers_cm-1": "32i 42 71 91 106 125 129 173 179 197 212 249 332 363 410 468 516 559 615 711 718 753 776 803 867 893 924 961 974 981 1026 1048 1090 1120 1133 1225 1253 1286 1306 1341 1353 1388 1397 1423 1426 1435 1457 2808 2847 2877 2974 2979 3018 3061 3073 3077 3091", "structure_Å": "Ru1 0.00 0.00 1.51; C2 -4.91 -2.95 3.24; H3 -4.69 -3.62 2.39; H4 -5.98 -3.06 3.47; H5 -4.34 -3.32 4.10; C6 -4.59 -1.50 2.92; H7 -4.78 -0.89 3.82; H8 -5.31 -1.10 2.17; C9 -3.16 -1.18 2.51; C10 -2.82 0.23 2.31; H11 -3.66 0.93 2.35; C12 -1.56 0.74 2.90; H13 -1.51 1.81 3.11; C14 -0.66 -0.16 3.53; H15 0.10 0.18 4.24; C16 -0.85 -1.56 3.28; H17 -0.09 -2.27 3.60; C18 -2.10 -2.05 2.86; H19 -2.28 -3.13 2.91; Ru(s) -0.19 -1.65 -0.27; Ru(s) 1.65 0.52 -0.25; Ru(s) -0.39 2.18 0.07; Ru(s) -2.22 0.03 0.16"}}, "notes": ["Whatever has over nine atoms other than H, or touched its own image, is in a wider cell than the rest. Each energy is taken against its own cell's clean slab."], "run_times": ["a search for a fragment's poses with the learned potential PET-MAD (115 atoms): 690 s on 16 vCPUs (AMD EPYC).", "a search for a step's saddles with the learned potential PET-MAD (115 atoms): 8,089 s on 16 vCPUs (Intel Xeon).", "rev-vdW-DF2 search for a saddle and its ends in our DFT code, with the learned potential PET-MAD choosing the steps (115 atoms): 11,152 s on 16 vCPUs (AMD EPYC).", "rev-vdW-DF2 relaxation of a slab in our DFT code (96 atoms): 107 s on 16 vCPUs (Intel Xeon).", "rev-vdW-DF2 single point on a slab in our DFT code, with a search for lower electronic states, 3 runs (96 to 115 atoms): 45 to 959 s each on 16 vCPUs (AMD EPYC, Intel Xeon).", "r²SCAN+rVV10 single point on a slab in our DFT code, with a search for lower electronic states, 2 runs (96 to 115 atoms): 422 to 979 s each on 16 vCPUs (Intel Xeon).", "optB88-vdW single point on a slab in our DFT code, with a search for lower electronic states, 2 runs (96 to 115 atoms): 58 to 86 s each on 16 vCPUs (AMD EPYC).", "RPBE single point on a slab in our DFT code, with a search for lower electronic states, 2 runs (96 to 115 atoms): 39 to 50 s each on 16 vCPUs (AMD EPYC).", "searches for saddles and their ends with a learned potential, and not DFT (115 atoms): 46 s on one shared H100.", "rev-vdW-DF2 force constants of an adsorbate by finite differences in our DFT code, 4 runs (115 atoms): 771 to 3,617 s each on 16 vCPUs (AMD EPYC, Intel Xeon)."]}